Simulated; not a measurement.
{"material": "ZrO2 with Ti on 37.5% of the cation sites, stress-free", "wanted": "its permittivity, stiffness and piezoelectric constants", "series": ["ZrO2 with n Ti on cation sites, in a cell of 32 formula units, stress-free: the number n changes", "Fluorite oxides with 12 Ti on cation sites, in a cell of 32 formula units, stress-free: the host changes", "ZrO2 with 12 X on cation sites, in a cell of 32 formula units, stress-free: the element X changes"], "method": "Plane-wave PAW DFT in our DFT code, at 0 K, in a neutral periodic cell of 32 formula units, Zr20Ti12O64, with a smooth cutoff centred at 570 eV (510 in HSE06). Structures were searched with the learned potential PET-MAD, and relaxed on the forces of r²SCAN+rVV10. The cations are in one fixed quasi-random arrangement. The search for the tetragonal phase leans against forms in which Hf and Zr lose their eighth bond, so such a form can lie lower. The cell's edges are relaxed and its angles held, but for the monoclinic one. Values in r²SCAN, PBEsol, LDA and HSE06 are each relaxed again in that functional, on its own lattice. Gaps are between the last filled and the first empty level on four k-points that include Γ, after a search for lower electronic states. Optical permittivities and Born charges are by perturbation theory, on k-points that our DFT code refines. The ions' harmonic response, the stiffness and the Berry phases are by finite differences on the k-point (¼, ¼, ¼), and in HSE06 on those four points.", "definitions": "Permittivities are relative and at fixed strain, stiffnesses are at fixed field, and piezoelectric constants are the proper ones. All are those of one domain, with no part from moving walls, hopping defects or a change of phase. Axes 1, 2 and 3 are x, y and z, which lie along or near each cell's a, b and c. In the polar phase a is the long axis, and c points along the polarisation as counted from the fluorite structure. The tetragonal phase has a cell like the fluorite's, and its fourfold axis is that of its largest shift, which is usually a. d33f is along c, with the plane across it clamped. A mean is a third of the trace. The effective polar frequency is that at which one vibration with all the Born charges' strength would give the ions' part of the permittivity. The shifts are means along axis 3, for a field or a strain along it, and linearity is tested only there. Coordinations are Hoppe's effective ones.", "known_errors": ["Mean errors of r²SCAN+rVV10 against measurements at room temperature, with marks that were set beforehand: monoclinic and polar fluorites' static permittivity, 17% on 4 values (mark 25%); bulk yttria-stabilised zirconia's static permittivity, 21% on 4 values (mark 20%) and 44% on 1 change with doping, which misses; doped tetragonal and cubic films' static permittivity, 41% on 6 values (mark 25%), which misses; yttria-stabilised zirconia's optical permittivity, 9% on 1 value (mark 10%).", "For HfO2 and its alloys alone, the sizes were off by these amounts: static permittivity −31 to +145% (8 values).", "For ZrO2 and its alloys alone, the sizes were off by these amounts: static permittivity −11 to +27% (6 values); optical permittivity +9% (1 value).", "Laboratories differ by up to about half on these permittivities. Stiffnesses, piezoelectric constants, strained films and uncompensated vacancies weren't checked against measurements.", "Against denser k-meshes, in one or two doped cells, the semilocal permittivities, stiffnesses and e33 moved by 0.2% at most, and the shears' e by under 2%, but the one k-point splits tetragonal HfO2's two equal principal values by up to 6%.", "In 16 polar cells VASP, along our DFT code's patterns of shifts, differed on average by 2.9% in the ions' part of ε33, 3.7% in e33 and 0.6% in C33.", "In 3 doped hafnias, the standard deviation between two or three quasi-random arrangements was 0 to 2% in the monoclinic phase's mean static permittivity, 1 to 5% in the polar one's, 18 to 39% in the tetragonal one's and 7 to 43% in e33.", "In 5 doped zirconias, the standard deviation between two or three quasi-random arrangements was 0 to 1% in the monoclinic phase's mean static permittivity, 1 to 10% in the polar one's, 2 to 7% in the tetragonal one's and 3 to 32% in e33."], "doubts": ["Some of these results are doubtful; see the notes after them."], "phases": {"polar orthorhombic (Pca2₁)": {"not_found": "It distorted past our own limits for counting it as that phase, or changed its variant. It ended 0.28 Å rms from the pure polar phase, with 4 atoms over 0.7 Å from its sites, and 40% of the way to the Pbcn phase."}, "tetragonal (P4₂/nmc)": {"mean_static_permittivity": {"r²SCAN+rVV10": 43.6, "r²SCAN": 44.9, "PBEsol": 46.5, "LDA": 44.7, "HSE06": 43.6}, "static_permittivity's_principal_values": {"r²SCAN+rVV10": [21.3, 47.3, 62.1], "r²SCAN": [21.5, 49.1, 64.2], "PBEsol": [23.2, 51.6, 64.8], "LDA": [23.1, 48.8, 62.1], "HSE06": [21.5, 47.8, 61.6]}, "mean_optical_permittivity": {"r²SCAN+rVV10": 5.57, "r²SCAN": 5.52, "PBEsol": 6.11, "LDA": 6.15, "HSE06": 5.04}, "Hill_bulk_and_shear_moduli_GPa": {"r²SCAN+rVV10": [184, 60]}, "gap_eV": {"r²SCAN+rVV10": 3.32, "r²SCAN": 3.34, "PBEsol": 2.93, "LDA": 2.89, "HSE06": 4.65}, "lattice_constants_A": {"r²SCAN+rVV10": [5.26, 4.962, 5.002], "r²SCAN": [5.291, 4.97, 5.014], "PBEsol": [5.242, 4.953, 4.999], "LDA": [5.171, 4.919, 4.958], "HSE06": [5.288, 4.95, 5.001]}, "share_of_Hf_and_Zr_with_eight_bonds_of_those_that_vacancies_allow": {"r²SCAN+rVV10": 0.65, "r²SCAN": 0.6, "PBEsol": 0.65, "LDA": 0.65, "HSE06": 0.6}, "what_explains_them_in_r²SCAN+rVV10": {"volume_per_cation_site_A3": 32.64, "density_g_per_cm3": 5.441, "by_element": {"Ti": {"coordination": 5.1, "bond_A": 1.935, "bader_charge_e": 2.35, "mean_born_charge_e": 5.5, "shift_against_O_pm_per_MV_per_cm": 1.95}, "Zr": {"coordination": 6.4, "bond_A": 2.129, "bader_charge_e": 2.69, "mean_born_charge_e": 5.54, "shift_against_O_pm_per_MV_per_cm": 2.27}, "O": {"coordination": 2.8, "bond_A": 2.041, "bader_charge_e": -1.28, "mean_born_charge_e": -2.76}}, "largest_shear_stress_that_the_held_shape_leaves_GPa": 0.4, "anions'_mean_tetragonal_shift_along_a_b_c_A": [0.41, 0.0, 0.01], "effective_polar_frequency_per_cm": 248, "ions'_part_of_the_permittivity_33": {"linear": 55.3, "between fields of ±1 MV/cm": 55.2}}}, "monoclinic (P2₁/c)": {"mean_static_permittivity": {"r²SCAN+rVV10": 27.3, "r²SCAN": 25.7, "PBEsol": 25.9, "LDA": 24.5, "HSE06": 24.3}, "static_permittivity's_principal_values": {"r²SCAN+rVV10": [18.5, 26.0, 37.4], "r²SCAN": [18.7, 25.7, 32.8], "PBEsol": [19.2, 26.1, 32.3], "LDA": [18.3, 25.4, 29.7], "HSE06": [18.2, 24.2, 30.4]}, "mean_optical_permittivity": {"r²SCAN+rVV10": 5.49, "r²SCAN": 5.42, "PBEsol": 6.03, "LDA": 6.08, "HSE06": 4.94}, "Hill_bulk_and_shear_moduli_GPa": {"r²SCAN+rVV10": [144, 68]}, "gap_eV": {"r²SCAN+rVV10": 3.14, "r²SCAN": 3.2, "PBEsol": 2.7, "LDA": 2.65, "HSE06": 4.53}, "lattice_constants_A": {"r²SCAN+rVV10": [5.263, 5.022, 5.073], "r²SCAN": [5.296, 5.043, 5.073], "PBEsol": [5.225, 5.007, 5.088], "LDA": [5.157, 4.958, 5.058], "HSE06": [5.285, 5.037, 5.054]}, "what_explains_them_in_r²SCAN+rVV10": {"angles_deg": [90.0, 90.0, 99.1], "volume_per_cation_site_A3": 33.1, "density_g_per_cm3": 5.366, "by_element": {"Ti": {"coordination": 5.8, "bond_A": 1.99, "bader_charge_e": 2.35, "mean_born_charge_e": 5.21, "shift_against_O_pm_per_MV_per_cm": 0.84}, "Zr": {"coordination": 6.6, "bond_A": 2.123, "bader_charge_e": 2.68, "mean_born_charge_e": 5.44, "shift_against_O_pm_per_MV_per_cm": 0.63}, "O": {"coordination": 3.2, "bond_A": 2.071, "bader_charge_e": -1.28, "mean_born_charge_e": -2.68}}, "largest_shear_stress_that_the_held_shape_leaves_GPa": 0.2, "effective_polar_frequency_per_cm": 315, "ions'_part_of_the_permittivity_33": {"linear": 20.5, "between fields of ±1 MV/cm": 20.5}}}}, "changes": {"from": "ZrO2, stress-free", "the tetragonal phase's mean static permittivity": {"r²SCAN+rVV10": -5.1, "r²SCAN": -11.9, "PBEsol": -5.0, "LDA": 4.5, "HSE06": -8.7, "methods_agree_on_the_sign": "no"}, "the monoclinic phase's mean static permittivity": {"r²SCAN+rVV10": 7.5, "r²SCAN": 5.6, "PBEsol": 5.3, "LDA": 5.0, "HSE06": 5.1, "methods_agree_on_the_sign": "yes"}}, "r²SCAN+rVV10_structure_of_the_tetragonal_phase": {"cell_A": [[10.52, 0.0, 0.0], [0.0, 9.924, 0.0], [0.0, 0.0, 10.005]], "fractional_positions": {"Ti": "0.9783 0.0032 0.0163; 0.9665 0.9953 0.5081; 0.0203 0.2312 0.2692; 0.2144 0.4939 0.2483; 0.5254 0.2517 0.2445; 0.4705 0.4910 0.4748; 0.4969 0.7477 0.7344; 0.7131 0.2644 0.9946; 0.7542 0.5102 0.2389; 0.7784 0.5152 0.7443; 0.7322 0.7533 0.9977; 0.7633 0.7354 0.5144", "Zr": "0.0023 0.2406 0.7786; 0.9889 0.5009 0.0059; 0.9947 0.4901 0.4984; 0.0092 0.7595 0.2356; 0.0083 0.7689 0.7463; 0.2699 0.9942 0.2550; 0.2777 0.9987 0.7581; 0.2472 0.2498 0.0220; 0.2415 0.2354 0.5172; 0.2325 0.4882 0.7547; 0.2561 0.7493 0.9883; 0.2515 0.7438 0.4897; 0.5068 0.0057 0.0064; 0.5025 0.9928 0.5078; 0.5128 0.2770 0.7267; 0.4926 0.5117 0.9759; 0.5029 0.7296 0.2498; 0.7505 0.9847 0.2587; 0.7508 0.0168 0.7581; 0.7442 0.2625 0.4800", "O": "0.1734 0.1526 0.1845; 0.0772 0.1195 0.4210; 0.1648 0.1443 0.6831; 0.0823 0.1291 0.9370; 0.0695 0.3735 0.1462; 0.1598 0.3680 0.3810; 0.0879 0.3727 0.6357; 0.1420 0.3703 0.8938; 0.1500 0.6284 0.1231; 0.0824 0.6142 0.3672; 0.1593 0.6256 0.6215; 0.0928 0.6241 0.8744; 0.0954 0.8887 0.0936; 0.1653 0.8494 0.3388; 0.0889 0.8808 0.5899; 0.1687 0.8591 0.8414; 0.4171 0.1351 0.1529; 0.3344 0.0888 0.4188; 0.4098 0.1266 0.6447; 0.3405 0.1067 0.9165; 0.3161 0.4116 0.1244; 0.4233 0.3403 0.3625; 0.3437 0.3865 0.6117; 0.3913 0.3703 0.8648; 0.4091 0.6475 0.0961; 0.3316 0.5966 0.3557; 0.4264 0.6362 0.5926; 0.3481 0.6248 0.8495; 0.3510 0.8892 0.1073; 0.4107 0.8574 0.3726; 0.3525 0.8712 0.6173; 0.4218 0.8714 0.8655; 0.6710 0.1267 0.1162; 0.5910 0.1125 0.3629; 0.6551 0.1395 0.6218; 0.5894 0.1473 0.8714; 0.5626 0.3537 0.0837; 0.6811 0.3500 0.3088; 0.5851 0.3825 0.5664; 0.6520 0.4069 0.8408; 0.6569 0.6198 0.1215; 0.5818 0.5795 0.3608; 0.6734 0.6408 0.6397; 0.5878 0.6686 0.8794; 0.5985 0.8781 0.1515; 0.6599 0.8481 0.4069; 0.5907 0.8909 0.6675; 0.6770 0.9081 0.9169; 0.9222 0.1064 0.1716; 0.8271 0.0916 0.4127; 0.9108 0.1142 0.6488; 0.8352 0.1638 0.8929; 0.8125 0.3880 0.0855; 0.9148 0.3433 0.3727; 0.8288 0.3924 0.6114; 0.9089 0.4156 0.8415; 0.9011 0.6056 0.1560; 0.8226 0.5961 0.3956; 0.9119 0.6267 0.6322; 0.8387 0.6558 0.8868; 0.8470 0.8602 0.1153; 0.9074 0.8643 0.3743; 0.8401 0.8727 0.6246; 0.9221 0.9189 0.8614"}}, "notes_on_the_results": {"doubts": ["In every method the tetragonal cell has distorted with the cell's own period, and only 60 to 65% of the Hf and Zr that could have eight bonds keep them. That can halve its permittivity."]}, "run_times": ["one phase's search with PET-MAD, and its r²SCAN+rVV10 relaxations in our DFT code, 6 runs (96 atoms): 138 to 414 s each on 8 vCPUs (AMD EPYC).", "r²SCAN+rVV10 relaxations and responses to fields and strains, for 2 phases, in our DFT code (96 atoms): 2,188 s on 16 vCPUs (AMD EPYC).", "the phases relaxed again in r²SCAN, in our DFT code, with steps from PET-MAD (96 atoms): 113 s on 8 vCPUs (AMD EPYC).", "r²SCAN relaxations and responses to fields and strains, for 2 phases, in our DFT code (96 atoms): 772 s on 16 vCPUs (AMD EPYC).", "the phases relaxed again in PBEsol, in our DFT code, with steps from PET-MAD (96 atoms): 106 s on 8 vCPUs (AMD EPYC).", "PBEsol relaxations and responses to fields and strains, for 2 phases, in our DFT code (96 atoms): 726 s on 16 vCPUs (AMD EPYC).", "the phases relaxed again in LDA, in our DFT code, with steps from PET-MAD (96 atoms): 102 s on 8 vCPUs (AMD EPYC).", "LDA relaxations and responses to fields and strains, for 2 phases, in our DFT code (96 atoms): 503 s on 16 vCPUs (AMD EPYC).", "HSE06 relaxations and responses to fields and strains, for 2 phases, in our DFT code (96 atoms): 204 s on one H200."]}